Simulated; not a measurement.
{"formula": "La2CoNiGe4", "space_group": "Amm2", "property": "magnetic ground state among collinear orders", "method": {"name": "r²SCAN", "program": "dft", "known_error": "On metals of V to Ni other than oxides and halides in our tests, it told rightly whether a magnet has a net moment or is an antiferromagnet in 82 of 96, made strong magnets' net moments 14% too large on average, and gave moments to 13 of 22 that have no magnetic order. Its competing phases and elements may have used any of our builds. Put on one zero, their energies agreed within 0.13 meV per atom in nine of ten, but about one magnetic run in fifty ended in another state."}, "notes": ["The moments are spins alone, and a site's is that within a sphere whose radius is about 0.4 of its atom's shortest bond.", "Plain r²SCAN's moments in the antiferromagnetic metals that we tested were about right where the measured ones are large, but 1 to 2 μB too high where those are about 2 μB or less. Plain r²SCAN also gives moments, small or large, to many metals that have no magnetic order."], "caution": "Some of these results are doubtful; see the notes after them.", "values": {"magnetic_order": "antiferromagnetic", "kind_of_order_is_decided_in_this_method": true, "net_moment_μB_per_formula_unit": 0.0, "site_moments_μB": {"Co": [1.13, -1.13]}, "list_of_orders": [{"order": "the ground state's order (spins opposed in all of the Co–Co pairs at 4.24 Å)", "energy_meV_per_magnetic_atom": -24}, {"order": "no moments", "energy_meV_per_magnetic_atom": 0}]}, "structure": {"cell": {"a": 4.225, "b": 4.32, "c": 16.976}, "sites": [["La", "2a", 0, 0, 0], ["La", "2b", 0.5, 0, 0.218], ["Co", "2a", 0, 0, 0.7897], ["Ni", "2b", 0.5, 0, 0.4264], ["Ge", "2a", 0, 0, 0.359], ["Ge", "2a", 0, 0, 0.6517], ["Ge", "2b", 0.5, 0, 0.5648], ["Ge", "2b", 0.5, 0, 0.8589]], "relaxed_in": "r²SCAN", "starting_structure": "a calculated one from the Open Quantum Materials Database"}, "ground_state": {"method": "r²SCAN", "program": "dft", "energy_above_hull_meV_per_atom": 0}, "notes_on_the_results": {"notes": ["By their coarse meshes of k-points, the list's energies can be several meV off.", "Spins are opposed in all of the Co–Co pairs at 4.23 Å and in all at 4.32 Å. The spins form alternating (111) layers, 3.0 Å apart. Only some starts reach its moments, and DFT often gives such a metal moments that the real one lacks, so this one's may not be real.", "This is the lowest state found from nine collinear starts. The list's distances and energies, per Co, are from rougher runs with fewer k-points, on the structure relaxed from parallel spins. With the two compared states relaxed and with the full k-points, this state lies 42 meV per Co below the state without moments."]}}